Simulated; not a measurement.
{"formula": "NaAcOCl2", "space_group": "P4/nmm", "property": "band gap", "method": {"name": "HSE06, without phonons or spin–orbit coupling, but for the values that name the coupling", "program": "dft", "known_error": "In our tests on crystals other than halides to which it gave 4 to 6 eV, HSE06 missed 14 measured band gaps by 0.4 eV on average, nearly always too narrow, and 28 edges of absorption by as much, either way."}, "notes": ["HSE06's band edges were sought on its k-mesh, at points where the ground state's bands lie at or near their edges, and where its own levels pointed to a narrower gap. So a place that symmetry doesn't fix is usually taken from those bands, and is only rough.", "The change that spin–orbit coupling makes to the gap is from HSE06 made self-consistent with it.", "Coordinates of k are in the reciprocal axes of the conventional cell."], "values": {"band_gap_eV": 5.88, "gap_type": "indirect", "valence_top_at": "near k = (0.27, 0.27, 0.08)", "conduction_bottom_at": "Γ", "least_direct_gap_eV": 5.96, "least_direct_gap_at": "Γ", "band_gap_with_spin_orbit_eV": 5.83, "gap_type_with_spin_orbit": "direct, or nearly so", "least_direct_gap_with_spin_orbit_eV": 5.83}, "structure": {"origin_choice": 2, "cell": {"a": 4.17, "c": 13.102}, "sites": [["Na", "2c", 0.25, 0.25, 0.4047], ["Ac", "2c", 0.25, 0.25, 0.9002], ["O", "2a", 0.75, 0.25, 0], ["Cl", "2c", 0.25, 0.25, 0.2012], ["Cl", "2c", 0.25, 0.25, 0.6127]], "relaxed_in": "r²SCAN", "starting_structure": "a calculated one from the Alexandria database"}, "ground_state": {"method": "r²SCAN", "program": "dft", "energy_above_hull_meV_per_atom": 36, "band_gap_eV": 4.96, "band_gap_with_spin_orbit_eV": 4.95, "magnetic_order": "none"}, "run_times": {"this_property": ["HSE06 single point with band energies, 2 runs (10 atoms): 4 s (16 k-points, bands at 1 k-point) and 13 s (36 k-points, bands at 4 k-points) on 16 vCPUs.", "HSE06+SOC single point with band energies (10 atoms, 16 k-points, bands at 1 k-point): 2.0 min on 32 vCPUs (Intel Xeon).", "Together these used 70 vCPU-minutes."]}}